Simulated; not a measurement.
{"formula": "Pd2CrO6", "space_group": "P-1", "property": "magnetic ground state among collinear orders", "method": {"name": "r²SCAN+rVV10", "program": "dft", "known_error": "On insulators without a U in our tests, it told rightly whether a magnet has a net moment or is an antiferromagnet in 124 of 135, missed measured ordered moments by 0.4 μB on average, and gave an order to 9 of 22 that really have none. Its competing phases and elements may have used one too. Put on one zero, their energies agreed within 0.13 meV per atom in nine of ten, but about one magnetic run in fifty ended in another state."}, "notes": ["The moments are spins alone, and a site's is that within a sphere whose radius is about 0.4 of its atom's shortest bond.", "A label such as O3 counts that element's sites, in the structure's order.", "The crystal's structure is within 0.1 Å of space group C2/m.", "Without a U, the gap in r²SCAN+rVV10 of a compound with moments on an open d shell can be several times too narrow."], "caution": "Some of these results are doubtful; see the notes after them.", "structure": {"cell": {"a": 2.981, "b": 5.527, "c": 6.3, "alpha": 95.58, "beta": 103.65, "gamma": 90.69}, "sites": [["Pd", "2i", 0.3386, 0.669, 0.6703], ["Cr", "1a", 0, 0, 0], ["O", "2i", 0.1475, 0.0892, 0.3124], ["O", "2i", 0.1744, 0.5736, 0.3447], ["O", "2i", 0.5022, 0.778, 0.9926]], "relaxed_in": "r²SCAN+rVV10", "starting_structure": "a calculated one from the Alexandria database"}, "values": {"magnetic_order": "ferromagnetic", "kind_of_order_is_decided_in_this_method": false, "net_moment_μB_per_formula_unit": 2.0, "magnetisation_T": 0.23, "site_moments_μB": {"Cr": 1.78, "O3": -0.08}, "list_of_orders": [{"order": "parallel spins", "energy_meV_per_magnetic_atom": 0}, {"order": "spins opposed in none of the Cr–Cr pairs at 2.98 Å, all at 5.53 Å and all at 6.30 Å", "energy_meV_per_magnetic_atom": 0.4}, {"order": "spins opposed in none of the Cr–Cr pairs at 2.98 Å, none at 5.53 Å and 2/3 at 6.30 Å", "energy_meV_per_magnetic_atom": 0.7}, {"order": "spins opposed in none of the Cr–Cr pairs at 2.98 Å, all at 5.53 Å and 1/3 at 6.30 Å", "energy_meV_per_magnetic_atom": 0.7}, {"order": "spins opposed in all of the Cr–Cr pairs at 2.98 Å, none at 5.53 Å and 2/3 at 6.30 Å", "energy_meV_per_magnetic_atom": 57}]}, "ground_state": {"method": "r²SCAN+rVV10", "program": "dft", "energy_above_hull_meV_per_atom": 127}, "notes_on_the_results": {"notes": ["By their coarse meshes of k-points, the list's energies can be several meV off.", "The magnetic order is undecided, since the lowest states are too close to rank with confidence. One of them has opposed spins and no net moment, and the values are for another.", "This is the lowest state found from 19 collinear starts. The list's distances and energies, per Cr, are from rougher runs with fewer k-points, on the structure relaxed from parallel spins. With the full k-points, and relaxed only where that promised a gain, the best other state lies 0.4 meV per Cr higher. The gap depends on the order: in r²SCAN+rVV10 and on the same k-points, another state, with opposed spins and no net moment, has a gap that is 0.10 eV wider. The list leaves out further states, from +41 up."]}}